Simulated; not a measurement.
{"formula": "AgSbO3", "space_group": "Fd-3m", "property": "relaxed structure and ground state", "method": {"name": "vdW-DF-cx", "program": "VASP 6.6.1", "in_general": "The crystal is relaxed with density functional theory in VASP, a plane-wave PAW code, using vdW-DF-cx, a nonlocal van der Waals functional, with spin. DFT starts from a learned potential's guess (PET-MAD or PET-OMat) where that lies near the starting structure, and from the starting structure too where the guess goes far. A few collinear magnetic orders are tried wherever a moment survives, and the relaxation keeps the starting symmetry unless such an order lowers it. All this is at 0 K, for perfectly ordered crystals, without zero-point energy, spin–orbit coupling or a Hubbard U. VASP gives the energies, forces and stresses, and our own optimiser moves the atoms and the cell, with the stress corrected for the finite cutoff."}, "structure": {"origin_choice": 2, "cell": {"a": 10.32}, "sites": [["Ag", "16c", 0, 0, 0], ["Sb", "16d", 0.5, 0.5, 0.5], ["O", "48f", 0.4234, 0.125, 0.125]], "relaxed_in": "vdW-DF-cx", "starting_structure": "a measured one from the Crystallography Open Database", "before_relaxation": {"space_group": "Fd-3m", "origin_choice": 2, "cell": {"a": 10.244}, "sites": [["Ag", "16c", 0, 0, 0], ["Sb", "16d", 0.5, 0.5, 0.5], ["O", "48f", 0.426, 0.125, 0.125]]}}, "values": {"volume_Å3_per_atom": 13.74, "density_g_per_cm3": 6.71, "formation_energy_eV_per_atom": -1.007, "band_gap_eV": 0.22, "least_direct_gap_eV": 0.22, "magnetic_order": "none"}, "measured": ["Measured at 298 K: a = 10.244 Å (Laurita et al., Inorganic Chemistry, 2013; COD 4336321). The relaxed volume is 2.2% larger. In the measured cell, the relaxed fractional coordinates put every atom within 0.03 Å of its measured place."], "notes_on_the_results": {"notes": ["Relaxed AgSbO₃: space group Fd-3m, 20 atoms in the primitive cell, 13.74 Å³ per atom, 6.71 g/cm³", "Neighbours: Ag has 6 O at 2.56 Å. Sb has 6 O at 1.99 Å [SbO₆ octahedron, angles 85 to 95°]. O has 2 Sb at 1.99 Å (133° apart) and 2 Ag at 2.56 Å. The shortest Ag–Ag distance is 3.65 Å, Ag–Sb 3.65 Å and Sb–Sb 3.65 Å.", "Formation energy: −1.007 eV per atom, from fcc Ag (space group Fm-3m), rhombohedral Sb (space group R-3m) and O₂ molecules.", "Magnetism: no moments. No lower state came from starting with parallel or opposed spins.", "Band gap (vdW-DF-cx): 0.22 eV, direct, at Γ."]}, "run_times": {"this_calculation": ["VASP, vdW-DF-cx single point, 4 runs (20 atoms): from 29 s (3×3×3 k-mesh, light settings) to 77 s (3×3×3 k-mesh, spin-polarised, light settings) on 32 vCPUs, summing to 3.9 min.", "The learned potential PET-OMat, finite-difference Hessian to precondition DFT's relaxation (20 atoms): 8 s on 4 vCPUs (AMD EPYC).", "VASP, vdW-DF-cx relaxation (20 atoms, 4×4×4 k-mesh, 3 steps): 5.3 min on 32 vCPUs (AMD EPYC).", "VASP, vdW-DF-cx single point with band energies (20 atoms, 4×4×4 k-mesh, bands at 44 k-points): 16 min on 32 vCPUs (AMD EPYC).", "Together these used 13 vCPU-hours."]}}